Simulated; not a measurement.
{"formula": "MgZnSe2", "space_group": "P-4m2", "property": "point defect", "of": {"defect": "Mg on Zn's site"}, "method": {"name": "DD-RSH-CAM supercell at one k-point, with the atoms relaxed from where r²SCAN+rVV10 left them after a search in PBEsol, and corrected for its size, with r²SCAN+rVV10's changes of energy in a larger supercell of 96 atoms", "program": "VASP 6.6.1, with our DFT code for the band gap and the permittivities, and pydefect 0.10.1 for the correction", "known_error": "This sort of defect wasn't checked systematically, but donors' levels deeper than 0.1 eV were 0.4 eV from measured ones on average, and anion vacancies' 0.2 eV; those tests had no larger supercell and no relaxation in the hybrid."}, "notes": ["Charges from +2 to −2 were calculated, in a supercell of 48 atoms whose images lie 10.8 Å apart. There, at one mean-value k-point, away from Γ, VASP relaxed 16 defect structures with PBEsol, and then, with r²SCAN+rVV10, the best at each charge that the defect held. A relaxation stops, often at its first step in the second functional, once it is predicted to gain under 4 meV more in the first or 8 meV in the second, and that gain is counted. One that runs out of steps may have up to 50 meV left. The size correction (after Kumagai and Oba) uses a static permittivity of 7.8 to 8.1 by axis.", "An electron that might trap itself beside it wasn't sought. This Mg has no valence electron left to give once the defect's charge is 0, so at +2 the further holes are on the host's atoms, some of which may have formed a new bond. Only the nearest neighbours are listed, so longer bonds may be left out.", "The remaining notes are on the crystal's structure and ground state.", "The gap in r²SCAN+rVV10 is typically 20 to 30% too narrow, by our tests."], "caution": "Some of these results are doubtful; see the notes after them.", "structure": {"cell": {"a": 4.08, "c": 5.817}, "sites": [["Mg", "1a", 0, 0, 0], ["Zn", "1c", 0.5, 0.5, 0.5], ["Se", "2g", 0, 0.5, 0.2629]], "relaxed_in": "r²SCAN+rVV10", "starting_structure": "an ordered model of a disordered alloy, made by putting other elements into a structure from the Materials Project or the Crystallography Open Database and relaxing it with the learned potential PET-OMat"}, "values": {"host_band_gap_eV": 3.73, "stable_charges": [2, 0], "transition_levels": [{"charges": "+2/0", "above_valence_band_eV": 0.16, "below_conduction_band_eV": 3.56}]}, "ground_state": {"method": "r²SCAN+rVV10", "program": "our DFT code", "energy_above_hull_meV_per_atom": 30, "magnetic_order": "none"}, "notes_on_the_results": {"notes": ["VASP then relaxed the perfect cell and two of the defect's structures in DD-RSH-CAM, on the same lattice but without dispersion forces. The perfect cell's atoms moved by up to 0.02 Å, which gained 0.05 eV, and the defect's structures were given the same moves beforehand. The valence-band top is the perfect cell's highest level, moved by r²SCAN's step from its k-point to the true top, and the gap of 3.7 eV is DD-RSH-CAM's by our DFT code. DD-RSH-CAM's share of exact exchange falls from 100% at short range to 19% at long range, which is the inverse of the crystal's electronic permittivity, and is half way between at 0.4 Å.", "With r²SCAN+rVV10, VASP also relaxed the states that are stable or nearly so in a larger supercell, of 96 atoms whose images lie 14.2 Å apart, and corrected them likewise. That changed their energies by +0.01 eV at 0. DD-RSH-CAM wasn't run in that cell, and its energies at those charges are given the same changes.", "As the Fermi level rises through the gap, the defect's charge goes from +2 to 0. (+2/0) lies 0.16 eV above the valence-band top and 3.56 eV below the conduction-band bottom. It takes more than one electron at once (negative U), and there the charge +1 lies at most 0.16 eV higher (as 0 with a free hole). No negative state was found to be stable in the gap.", "Counting from the valence-band top, the study from r²SCAN+rVV10's energies, in HSE06's gap of 2.9 eV, has no level in the gap.", "At a charge of 0, it has 4 Se at 2.52 Å, where Zn had 4 Se at 2.47 Å. At a charge of +2, it has 4 Se at 2.44 to 2.58 Å, where Zn had 4 Se at 2.47 Å, and lies 0.6 Å off the site, and 2 Se atoms have moved 0.9 Å off their sites.", "The defect's own relaxation in DD-RSH-CAM gained 0.04 eV at +2 and 0.02 eV at 0.", "That near the valence-band top, and at so high a charge, (+2/0) may not lie in the gap at all, given the error of the correction for the cell's size.", "The remaining notes are on the crystal's structure and ground state.", "Another structure of this formula, one from Alexandria in space group Pna2_1, lies 6 meV per atom below the crystal."]}, "run_times": {"this_property": ["Our DFT code, r²SCAN DFPT permittivity and Born charges with their ground state (4 atoms, 150 k-points, further k-points of its own for the field's response): 29 s on 4 vCPUs (AMD EPYC).", "Our DFT code, RPA@r²SCAN dielectric matrix at one q-point with its ground state (4 atoms, 4 k-points, 869 empty bands, 150 eV screening cutoff): 8 s on 4 vCPUs (AMD EPYC).", "Our DFT code, DD-RSH-CAM single point (4 atoms, 108 k-points): 15 s on 16 vCPUs (AMD EPYC).", "Our DFT code, DD-RSH-CAM's screened stand-in single point with band energies (4 atoms, 108 k-points, bands at 1 k-point): 17 s on 16 vCPUs (AMD EPYC).", "Our DFT code, r²SCAN single point, 2 runs (4 atoms): 5 s (96 k-points) and 6 s (392 k-points) on 4 vCPUs (AMD EPYC).", "Our DFT code, r²SCAN single point with band energies, 3 runs (4 atoms): from 4 s (96 k-points, bands at 3 k-points) to 8 s (96 k-points, bands at 78 k-points) on 4 vCPUs (AMD EPYC), summing to 17 s.", "Our DFT code, HSE06 single point with band energies (4 atoms, 108 k-points, bands at 1 k-point): 15 s on 16 vCPUs (AMD EPYC).", "Our DFT code, r²SCAN DFPT Γ-point phonons, permittivity and Born charges with their ground state (4 atoms, 150 k-points, further k-points of its own for the field's response): 31 s on 4 vCPUs (AMD EPYC).", "pydefect, finite-size charge corrections, 20 runs: 2 to 4 s each on 4 vCPUs, summing to 54 s.", "Its runs, timed or not, include those on the perfect crystal, and the semilocal search for the defect's structures."]}}